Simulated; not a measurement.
{"formula": "Ba2BiFeS5", "space_group": "Pnma", "property": "sound speeds, the Debye temperature, and rough estimates of the thermal conductivity", "method": {"name": "Christoffel's equation for sound, starting from the crystal as relaxed in r²SCAN+rVV10", "program": "dft", "run_in": "r²SCAN+rVV10", "by_quantity": ["Debye temperature, longitudinal speed of sound, transverse speed of sound: r²SCAN+rVV10, from the elastic constants"], "in_general": "The elastic constants, from strained cells in the ground state's own method, give the speeds and the Debye temperature. Cahill's model gives the conductivity of a glass, and Slack's formula a rough one for the crystal, with no scattering calculated and the anharmonicity guessed from Poisson's ratio. In our test on 51 measured crystals, with r²SCAN's elastic constants, Slack's was typically off by a factor of 2.6, either way. The ground state's own program gives the stresses. Our own scripts fit the elastic constants to them, and apply the published formulas."}, "structure": {"cell": {"a": 12.099, "b": 8.896, "c": 8.831}, "sites": [["Ba", "8d", 0.1773, 0.0098, 0.1138], ["Bi", "4c", 0.4855, 0.25, 0.9625], ["Fe", "4c", 0.4048, 0.25, 0.3265], ["S", "4c", 0.0043, 0.25, 0.9651], ["S", "4c", 0.2243, 0.25, 0.3819], ["S", "4c", 0.2857, 0.25, 0.8695], ["S", "8d", 0.0549, 0.5466, 0.6809]], "relaxed_in": "r²SCAN+rVV10", "starting_structure": "a measured one from the Crystallography Open Database"}, "values": {"longitudinal_sound_speed_of_a_polycrystal_in_km/s": 3.61, "shear_sound_speed_of_a_polycrystal_in_km/s": 2.06, "Debye_mean_of_the_sound_speeds_in_km/s": 2.26, "highest_sound_speed_in_any_direction_in_km/s": 4.16, "lowest_sound_speed_in_any_direction_in_km/s": 1.47, "acoustic_impedance_of_a_polycrystal_in_MRayl": 17.7, "Debye_temperature_from_the_elastic_constants_in_K": 226, "least_lattice_thermal_conductivity_at_300_K_by_Cahill's_model_in_W/(m_K)": 0.47, "lattice_thermal_conductivity_at_300_K_by_Slack's_formula_in_W/(m_K)": 1.1}, "notes_on_the_results": {"notes": ["Sound, from the elastic constants by the DFT code's r²SCAN+rVV10: in a polycrystal 3.61 km/s lengthwise and 2.06 in shear, from a bulk modulus of 36.0 GPa, a shear modulus of 20.8 GPa and a density of 4.89 g/cm³. Its acoustic impedance is 17.7 MRayl.", "The three waves' speeds in km/s are 3.93, 2.02 and 1.95 along a; 3.91, 2.66 and 2.02 along b; 2.98, 2.66 and 1.95 along c. Over all directions they range from 1.47 to 4.16.", "Debye temperature: 226 K, from a mean speed of 2.26 km/s, which is over the single crystal's directions and weights the slowest waves most.", "Cahill's model gives 0.47 W/(m K) at 300 K for the conductivity that its lattice would have as a glass, which is roughly the least that it could have.", "Slack's formula gives 1.1 W/(m K) at 300 K, for 36 atoms in the primitive cell and a Grüneisen parameter of 1.54, which is only guessed from Poisson's ratio, 0.26. No scattering of phonons was calculated."]}, "run_times": {"this_calculation": ["r²SCAN+rVV10 relaxation in a fixed cell for the elastic constants, 9 runs (72 atoms, 12 k-points, spin-polarised): from 4.2 min to 6.0 min (both of those: 5 steps) on 16 vCPUs (AMD EPYC), summing to 45 min."]}}